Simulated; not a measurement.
{"formula": "K2MgI4", "space_group": "P2_1/m", "property": "Bader charges", "method": {"name": "r²SCAN+rVV10, with Bader's analysis of the density", "program": "our DFT code", "known_error": "In our tests on over 100 crystals, our DFT code's and VASP's mean charges of an element differed by 0.01 e in the median, and by about 0.3 e at most, in perchlorates, where our DFT code's match a calculation with all the electrons."}, "notes": ["A Bader charge is not an oxidation state: in a salt it's usually smaller, and in an alloy it also counts how the atoms share the space.", "Our own script averages the atoms' charges, and gives any maximum of the density on a bond between two like atoms of a non-metal or metalloid to those atoms.", "The values leave out spin–orbit coupling.", "The remaining notes are on the crystal's structure and ground state.", "The gap of a halide in r²SCAN+rVV10 is typically 25 to 35% too narrow, by our tests.", "With spin–orbit coupling a gap in r²SCAN+rVV10 is usually too narrow, so it needn't be nearer the real one than the gap without."], "caution": "The crystal's structure or ground state is in some doubt; see the notes after the results.", "structure": {"cell": {"a": 7.949, "b": 8.117, "c": 9.435, "beta": 107.58}, "sites": [["K", "2e", 0.2239, 0.25, 0.0571], ["K", "2e", 0.2452, 0.25, 0.5605], ["Mg", "2e", 0.7687, 0.25, 0.1948], ["I", "2e", 0.5767, 0.25, 0.3876], ["I", "2e", 0.5775, 0.25, 0.9031], ["I", "4f", -0.0025, 0.0056, 0.7452]], "relaxed_in": "r²SCAN+rVV10", "starting_structure": "a calculated one from the Alexandria database"}, "values": {"mean_charges_e": {"K": 0.85, "Mg": 1.65, "I": -0.83}, "mean_basin_volumes_Å3": {"K": 23.5, "Mg": 7.0, "I": 59.0}}, "ground_state": {"method": "r²SCAN+rVV10", "program": "our DFT code", "energy_above_hull_meV_per_atom": 22, "magnetic_order": "none"}, "notes_on_the_results": {"notes": ["The remaining notes are on the crystal's structure and ground state.", "Learned potentials relaxed some other structures of this formula and put them higher, and DFT didn't calculate them, so one may still be lower."]}, "run_times": {"this_property": ["Our DFT code, r²SCAN+rVV10 single point with Bader charges (14 atoms, 72 k-points): 20 s on 16 vCPUs (Intel Xeon)."]}}